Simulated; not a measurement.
{"formula": "Ba3Ag2As4", "space_group": "C2/m", "property": "relaxed structure and formation energy", "method": {"name": "r²SCAN+rVV10", "program": "dft"}, "notes": ["A learned potential took the relaxation's first steps, and DFT finished it. No distortion of lower symmetry was looked for, except any that an order of spins or orbitals brings, so the crystal may be unstable against one.", "The hull is built from a list of measured and predicted phases of these elements, in the same method. Most of those were relaxed by a learned potential and then loosely by DFT, which in a few left the potential's cell as it was.", "In our tests the cohesive energies of 22 transition metals missed by 0.4 eV per atom on average, and a compound carries its elements' errors in proportion.", "The states at the Fermi level are averaged over about 0.1 eV.", "A label such as Ba1 counts that element's sites, in the structure's order.", "The formation energy is relative to bcc Ba, fcc Ag and grey As.", "Our list of phases has no other structure of this formula, so none was compared."], "values": {"formation_energy_eV_per_atom": -0.911, "energy_above_hull_meV_per_atom": 51, "cohesive_energy_eV_per_atom": 3.72, "band_gap_eV": 0.0, "states_at_fermi_level_per_eV_per_atom": 0.1, "unenhanced_sommerfeld_coefficient_mJ_per_K2_per_mol_of_atoms": 0.23, "density_g_per_cm3": 6.14, "volume_Å3_per_atom": 27.88, "magnetic_order": "none", "dimensions_of_bonding": 3, "is_polar": false, "nearest_neighbours_Å": {"Ag–As": 2.57, "As–As": 2.57, "Ba–As": 3.35}, "neighbours": {"Ba1": "8 As (2 at 3.35, 4 at 3.43 and 2 at 3.57 Å) and 4 Ag at 3.53 Å", "Ba2": "8 As at 3.43 to 3.74 Å and 4 Ag (2 at 3.50, 1 at 3.55 and 1 at 3.57 Å)", "Ag": "3 As (2 at 2.57 and 1 at 2.60 Å) [AgAs₃ trigonal plane]", "As1": "2 Ag at 2.57 Å (124° apart) and 6 Ba at 3.35 to 3.51 Å", "As2": "2 As at 2.57 Å, 1 Ag at 2.60 Å and 6 Ba (3 at 3.43, 1 at 3.57 and 2 at 3.74 Å)"}, "lowest_mixture_of_other_formulas": [{"formula": "BaAgAs", "space_group": "P6_3/mmc", "share_of_atoms": 0.667, "formation_energy_eV_per_atom": -0.948, "structure_is_from": "the Materials Project"}, {"formula": "BaAs2", "space_group": "Pc", "share_of_atoms": 0.333, "formation_energy_eV_per_atom": -0.992, "structure_is_from": "the Materials Project"}], "energy_above_that_mixture_meV_per_atom": 51}, "structure": {"cell": {"a": 12.205, "b": 4.538, "c": 9.281, "beta": 102.54}, "sites": [["Ba", "2a", 0, 0, 0], ["Ba", "4i", 0.357, 0, 0.3414], ["Ag", "4i", 0.3663, 0, 0.7265], ["As", "4i", 0.0805, 0, 0.3684], ["As", "4i", 0.2852, 0, 0.963]], "relaxed_in": "r²SCAN+rVV10", "before_relaxation": {"source": "a calculated one from the Alexandria database", "space_group": "C2/m", "cell": {"a": 12.139, "b": 4.773, "c": 9.05, "beta": 98.74}, "sites": [["Ba", "2a", 0, 0, 0], ["Ba", "4i", 0.3402, 0, 0.3308], ["Ag", "4i", 0.3819, 0, 0.7241], ["As", "4i", 0.0631, 0, 0.3858], ["As", "4i", 0.2794, 0, 0.9596]]}}, "notes_on_the_results": {"notes": ["Through its 8 As, Ba1 shares faces with 6 Ba, edges with 6 Ba and 4 Ag, and corners with 8 Ba and 2 Ag. Through its 8 As, Ba2 shares faces with 6 Ba, edges with 6 Ba and 4 Ag, and corners with 8 Ba and 5 Ag. Through its 3 As, Ag shares edges with 6 Ba, and corners with 6 Ba and 2 Ag (Ag–As–Ag 124°).", "No moments survive from a start with parallel spins.", "It has no gap, as the valence and conduction bands overlap, by at least 0.22 eV."], "on_the_method": {"known_error": "On compounds with a large volume per atom in our tests, it missed measured formation enthalpies by 0.06 eV per atom and volumes by 1.7% on average. Its competing phases and elements may have used any of our builds. Put on one zero, their energies agreed within 0.13 meV per atom in nine of ten, but about one magnetic run in fifty ended in another state."}}, "run_times": {"relaxation_and_ground_state": ["The learned potential PET-MAD, first guess at the structure, which DFT may not use (9 atoms): 11 s on 4 vCPUs (Intel Xeon).", "r²SCAN+rVV10 single point, 2 runs (9 atoms): 16 s (162 k-points, light settings) and 17 s (50 k-points, spin-polarised) on 4 vCPUs (AMD EPYC).", "r²SCAN+rVV10 single point, 2 runs (9 atoms): 12 s (162 k-points, spin-polarised, light settings) and 14 s (384 k-points) on 16 vCPUs (AMD EPYC).", "r²SCAN+rVV10 relaxation, 2 runs (9 atoms): 19 s (162 k-points, 11 steps) and 35 s (384 k-points, 7 steps) on 16 vCPUs (AMD EPYC).", "r²SCAN+rVV10 single point with band energies, 3 runs (9 atoms, 200 k-points): from 12 s (bands at 61 k-points) to 17 s (bands at 253 k-points) on 16 vCPUs (AMD EPYC), summing to 42 s.", "Together these used 35 vCPU-minutes."]}}